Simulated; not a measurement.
{"material": "HfPd₃ on AlGaAs₂(001)", "family": "metallic compounds on III–V and II–VI semiconductors", "design": {"semiconductor": "AlGaAs2", "face": "(001)", "contact": "HfPd3"}, "name": "HfPd₃ on AlGaAs₂(001)", "semiconductor": "AlGaAs2", "semiconductor_face": "(001)", "contact": "HfPd3", "contact_structure": "relaxed from COD 1523506", "contact_space_group": "P6_3/mmc", "spin": "none, so any magnetic order is left out", "terminating_element": null, "segregated_element": null, "method": "Periodic cells of alternating semiconductor and contact, each with two interfaces and its own orientation of the contact, which takes the strain. The learned potential PET-MAD chose each cell's endings and arrangement. Our DFT code then relaxed all but the semiconductor's middle in r²SCAN (PAW, 480 eV). A barrier joins r²SCAN's Fermi level to the bulk's HSE06 band edges through the electrostatic potential in that middle, with spin–orbit coupling in the valence edge. It and the interface energy are means of the cell's two interfaces. The interface energy is against the bulk semiconductor and the strained contact, whose strain energy is the learned potential's, at the chemical potentials given, which are in the middle of any range that is left free, and against the pure element for any added atoms. That with no reservoir has each cell at the potentials that favour it least, of those that the two crystals allow with the difference between the two mixed elements held as given. A relaxation has settled once its forces are under 0.12 eV/Å and the next step promises under 0.03 eV, or once they are under 0.35 eV/Å and two steps have gained under 0.03 eV.", "check_against_measurements": {"summary": "This method failed its comparison with measurements on such contacts. Against 47 published barriers of cleanly laid contacts on III–V crystals, nearly all pure metals and two on an antimony-covered face, it was 0.30 eV off (root mean square), and 0.19 eV too low on average. The difference between two contacts on one crystal was 0.22 eV off, which is worse than the 0.17 eV of predicting none, though the difference between two semiconductors under one metal did beat that. These compounds, the ordered alloys and interface energies are unchecked. So these values are this method's, and aren't known to be a real contact's.", "properties": {}}, "notes": ["with one cell, the barrier is that of the arrangement found, and another search could give a different one", "arsenic's chemical potential is against its layers as r²SCAN relaxed them, which lie much further apart than in grey arsenic", "every interface is clean and at 0 K; the search lets the outer 3 to 4 Å of each crystal mix, which for a reactive metal can take up most or all of the contact, as that may be only 11 Å thick", "the search is short and can miss the lowest arrangement, and the barriers have no image lowering or band bending", "the k-mesh is shifted to leave out the zone's centre, so states at a band's very edge aren't sampled; a negative barrier means that the Fermi level lies in the band, and its size is rough", "VASP supplied the band edges' small steps from the k-mesh to the true extrema, and the spin–orbit shift", "the two mixed elements' chemical potentials differ as the energies of formation of AlAs and GaAs do, or as nearly as the contact allows", "AlGaAs₂ is an ordered crystal, which stands for the alloy with equal parts", "a parent compound's calculated gap is 0.2 to 0.4 eV too narrow, so this crystal's is probably narrower than the real alloy's"], "caution": "Some of these results are doubtful; see the notes after them.", "electron_barrier_eV": 1.01, "hole_barrier_eV": 0.73, "hse06_band_gap_eV": 1.74, "interface_energy_J_per_m2": 1.18, "interface_energy_with_no_reservoir_J_per_m2": 1.46, "values_are": "means over the cells", "cells_without_a_result": 0, "barrier_standard_error_eV": 0.14, "barrier_standard_error_is": "from the 0.14 eV by which such a contact's cells usually scatter", "chemical_potentials_against_the_elements_eV": {"Al": -0.79, "Ga": -0.45, "As": -0.45, "Hf": -1.78, "Pd": -0.59}, "cells": [{"contact_face": "(0001)", "contact_strains_percent": [1.0, -2.8], "area_angstrom2": 80.6, "formula": "Al20As45Ga20Hf21Pd64", "electron_barrier_eV": 1.01, "hole_barrier_eV": 0.73, "interface_energy_J_per_m2": 1.18, "rough_electron_barriers_at_the_semiconductors_upper_and_lower_faces_from_the_field_in_its_middle_eV": [0.9, 1.13], "k_mesh": [6, 2, 1], "largest_force_eV_per_angstrom": 0.064, "relaxation_settled": true, "thickest_mixed_layer_angstrom": 0.2, "contact_atoms": 85, "contact_atoms_over_3.6_angstrom_from_the_semiconductors": 60, "structure_from_the_learned_potential": {"lattice_angstrom": [[4.015, 4.015, 0.0], [-12.044, 8.029, 0.0], [-4.587, 4.362, 40.797]], "species": ["Pd", "Pd", "Pd", "Pd", "Pd", "Pd", "Pd", "Pd", "Hf", "Hf", "Pd", "Hf", "Hf", "Hf", "Pd", "Pd", "Hf", "Pd", "Pd", "Pd", "Pd", "Pd", "Pd", "Pd", "As", "As", "As", "As", "As", "Pd", "Al", "Al", "Al", "Al", "Al", "As", "As", "As", "As", "As", "Ga", "Ga", "Ga", "Ga", "Ga", "As", "As", "As", "As", "As", "Al", "Al", "Al", "Al", "Al", "As", "As", "As", "As", "As", "Ga", "Ga", "Ga", "Ga", "Ga", "As", "As", "As", "As", "As", "Al", "Al", "Al", "Al", "Al", "As", "As", "As", "As", "As", "Ga", "Ga", "Ga", "Ga", "Ga", "As", "As", "As", "As", "As", "Al", "Al", "Al", "Al", "Al", "As", "As", "As", "As", "As", "Ga", "Ga", "Ga", "Ga", "Ga", "As", "As", "As", "As", "As", "Pd", "Pd", "Pd", "Pd", "Pd", "Pd", "Pd", "Pd", "Pd", "Hf", "Hf", "Hf", "Hf", "Hf", "Hf", "Pd", "Pd", "Pd", "Pd", "Pd", "Pd", "Pd", "Pd", "Pd", "Pd", "Pd", "Pd", "Pd", "Pd", "Pd", "Pd", "Pd", "Pd", "Hf", "Hf", "Hf", "Hf", "Hf", "Hf", "Pd", "Pd", "Pd", "Pd", "Pd", "Pd", "Pd", "Pd", "Pd", "Pd", "Pd", "Pd", "Pd", "Pd", "Pd", "Pd", "Pd", "Pd", "Hf", "Hf", "Hf"], "cartesian_positions_angstrom": [[0.464, 1.708, -15.834], [-0.186, 4.444, -15.823], [-2.836, 5.108, -15.798], [2.509, 3.752, -15.827], [-6.901, 11.094, -15.788], [-0.858, 7.085, -15.762], [-5.568, 5.76, -15.723], [-6.24, 8.407, -15.698], [-2.208, 2.408, -15.728], [-8.877, 9.112, -15.692], [-8.21, 6.45, -15.654], [-3.543, 7.772, -15.651], [0.947, 3.296, -13.627], [-4.352, 4.61, -13.54], [-10.492, 8.669, -13.552], [-1.643, 4.0, -13.546], [-5.805, 9.95, -13.49], [-1.035, 1.327, -13.487], [-2.437, 6.611, -13.439], [-5.12, 7.202, -13.423], [-8.42, 10.684, -13.437], [0.295, 6.008, -13.432], [-7.19, 5.238, -13.346], [-7.841, 7.946, -13.13], [-5.944, 4.075, -11.384], [-9.644, 8.009, -11.367], [-6.115, 8.074, -11.328], [2.469, 3.989, -11.35], [-2.568, 4.022, -11.287], [-0.037, 4.193, -11.218], [-2.061, 1.981, -10.004], [-2.027, 6.054, -9.977], [-9.975, 10.044, -9.958], [-6.064, 6.05, -9.916], [-6.001, 10.066, -9.896], [0.002, 2.028, -8.586], [-4.03, 6.05, -8.531], [-0.027, 5.982, -8.526], [-8.005, 10.057, -8.491], [-8.032, 6.024, -8.477], [-4.015, 4.021, -7.118], [-0.0, 0.04, -7.103], [-0.004, 3.99, -7.096], [-8.02, 8.049, -7.069], [-4.014, 8.021, -7.066], [-10.039, 8.038, -5.668], [-1.996, 8.027, -5.669], [-6.018, 8.029, -5.652], [2.008, 4.018, -5.673], [-2.014, 4.007, -5.676], [-6.022, 10.037, -4.256], [-2.007, 6.022, -4.256], [-6.022, 6.022, -4.256], [-10.037, 10.037, -4.256], [-2.007, 2.007, -4.256], [-8.029, 6.022, -2.844], [0.0, 6.022, -2.844], [-4.015, 6.022, -2.844], [-8.029, 10.037, -2.844], [0.0, 2.007, -2.844], [-8.029, 8.029, -1.422], [-4.015, 4.015, -1.422], [-4.015, 8.029, -1.422], [0.0, 0.0, -1.422], [0.0, 4.015, -1.422], [-10.037, 8.029, 0.0], [-2.007, 8.029, 0.0], [-6.022, 8.029, 0.0], [2.007, 4.015, 0.0], [-2.007, 4.015, 0.0], [-6.022, 10.037, 1.411], [-2.007, 6.022, 1.411], [-6.022, 6.022, 1.411], [-10.037, 10.037, 1.411], [-2.007, 2.007, 1.411], [-8.029, 6.022, 2.822], [0.0, 6.022, 2.822], [-4.015, 6.022, 2.822], [-8.029, 10.037, 2.822], [0.0, 2.007, 2.822], [-8.029, 8.029, 4.245], [-4.015, 4.015, 4.245], [-4.015, 8.029, 4.245], [0.0, 0.0, 4.245], [0.0, 4.015, 4.245], [-10.034, 8.013, 5.689], [-2.012, 8.046, 5.667], [-6.034, 8.022, 5.689], [2.025, 4.007, 5.674], [-2.008, 4.009, 5.657], [-2.012, 6.026, 7.031], [-1.995, 2.009, 7.066], [-9.988, 10.028, 7.084], [-6.05, 6.018, 7.105], [-6.057, 10.019, 7.113], [0.035, 2.05, 8.454], [-0.018, 6.015, 8.446], [-3.996, 6.012, 8.472], [-8.074, 5.985, 8.542], [-8.032, 10.006, 8.602], [-3.966, 4.002, 9.849], [-0.022, 0.069, 9.894], [0.031, 4.041, 9.905], [-4.004, 7.978, 9.946], [-8.096, 7.948, 10.037], [2.011, 4.523, 11.296], [-5.95, 3.99, 11.332], [-5.998, 7.546, 11.36], [-1.979, 3.788, 11.34], [-10.164, 8.138, 11.437], [-5.665, 5.743, 13.074], [-2.958, 5.074, 13.31], [-0.314, 4.307, 13.364], [0.342, 1.573, 13.396], [-8.355, 6.348, 13.424], [-0.904, 7.016, 13.387], [-7.013, 10.95, 13.478], [2.31, 3.516, 13.488], [-6.317, 8.399, 13.553], [-2.309, 2.229, 13.536], [-3.648, 7.698, 13.537], [-8.974, 9.015, 13.677], [-1.439, 5.428, 15.603], [-6.794, 6.758, 15.669], [-0.095, 0.096, 15.697], [-4.137, 6.082, 15.651], [-6.089, 4.119, 15.684], [-0.745, 2.757, 15.732], [-3.45, 3.445, 15.706], [1.224, 4.736, 15.78], [1.893, 2.097, 15.82], [-9.456, 7.435, 15.824], [-4.762, 8.804, 15.8], [-7.405, 9.484, 15.844], [-0.978, 6.975, 18.02], [0.353, 1.632, 18.096], [-6.324, 8.318, 18.084], [-8.319, 6.323, 18.093], [-2.977, 4.981, 18.009], [2.37, 3.651, 18.103], [-5.649, 5.65, 18.026], [-0.317, 4.305, 18.066], [-6.998, 11.014, 18.121], [-3.643, 7.647, 18.081], [-2.318, 2.306, 18.095], [-9.004, 9.001, 18.16], [-4.524, 4.514, 20.348], [0.816, 3.189, 20.413], [-5.868, 9.878, 20.392], [-7.864, 7.86, 20.403], [-2.509, 6.508, 20.357], [-1.179, 1.172, 20.422], [-5.218, 7.19, 20.369], [0.131, 5.852, 20.384], [-10.583, 8.55, 20.431], [-7.195, 5.208, 20.369], [-1.856, 3.871, 20.386], [-8.55, 10.578, 20.432], [-8.326, 6.323, 22.693], [-2.976, 4.97, 22.693], [2.369, 3.649, 22.759], [-5.655, 5.647, 22.67], [-0.313, 4.303, 22.745], [-6.996, 11.015, 22.726], [-0.975, 6.972, 22.682], [0.353, 1.636, 22.774], [-6.327, 8.324, 22.695], [-3.646, 7.649, 22.65], [-2.312, 2.299, 22.713], [-9.009, 9.002, 22.713]]}, "structure_relaxed_in_r2scan": {"lattice_angstrom": [[4.015, 4.015, 0.0], [-12.044, 8.029, 0.0], [-4.578, 4.348, 40.778]], "species": ["Pd", "Pd", "Pd", "Pd", "Pd", "Pd", "Pd", "Pd", "Hf", "Hf", "Pd", "Hf", "Hf", "Hf", "Pd", "Pd", "Hf", "Pd", "Pd", "Pd", "Pd", "Pd", "Pd", "Pd", "As", "As", "As", "As", "As", "Pd", "Al", "Al", "Al", "Al", "Al", "As", "As", "As", "As", "As", "Ga", "Ga", "Ga", "Ga", "Ga", "As", "As", "As", "As", "As", "Al", "Al", "Al", "Al", "Al", "As", "As", "As", "As", "As", "Ga", "Ga", "Ga", "Ga", "Ga", "As", "As", "As", "As", "As", "Al", "Al", "Al", "Al", "Al", "As", "As", "As", "As", "As", "Ga", "Ga", "Ga", "Ga", "Ga", "As", "As", "As", "As", "As", "Al", "Al", "Al", "Al", "Al", "As", "As", "As", "As", "As", "Ga", "Ga", "Ga", "Ga", "Ga", "As", "As", "As", "As", "As", "Pd", "Pd", "Pd", "Pd", "Pd", "Pd", "Pd", "Pd", "Pd", "Hf", "Hf", "Hf", "Hf", "Hf", "Hf", "Pd", "Pd", "Pd", "Pd", "Pd", "Pd", "Pd", "Pd", "Pd", "Pd", "Pd", "Pd", "Pd", "Pd", "Pd", "Pd", "Pd", "Pd", "Hf", "Hf", "Hf", "Hf", "Hf", "Hf", "Pd", "Pd", "Pd", "Pd", "Pd", "Pd", "Pd", "Pd", "Pd", "Pd", "Pd", "Pd", "Pd", "Pd", "Pd", "Pd", "Pd", "Pd", "Hf", "Hf", "Hf"], "cartesian_positions_angstrom": [[0.455, 1.714, -15.816], [-0.197, 4.466, -15.813], [-2.834, 5.124, -15.794], [2.506, 3.772, -15.818], [-6.906, 11.12, -15.784], [-0.869, 7.096, -15.757], [-5.577, 5.786, -15.738], [-6.256, 8.415, -15.714], [-2.209, 2.434, -15.699], [-8.89, 9.126, -15.693], [-8.207, 6.462, -15.672], [-3.542, 7.784, -15.661], [0.936, 3.287, -13.615], [-4.385, 4.637, -13.53], [-10.478, 8.659, -13.536], [-1.656, 4.012, -13.537], [-5.791, 9.968, -13.508], [-1.028, 1.325, -13.476], [-2.452, 6.61, -13.438], [-5.134, 7.235, -13.446], [-8.417, 10.683, -13.451], [0.298, 6.004, -13.449], [-7.174, 5.257, -13.365], [-7.819, 7.95, -13.138], [-5.967, 4.056, -11.381], [-9.579, 8.046, -11.34], [-6.122, 8.06, -11.305], [2.442, 3.978, -11.336], [-2.596, 3.946, -11.281], [-0.059, 4.224, -11.205], [-2.061, 1.941, -9.985], [-2.024, 6.007, -10.019], [-9.967, 10.057, -9.936], [-6.06, 6.022, -9.915], [-5.996, 10.071, -9.909], [0.002, 2.012, -8.567], [-4.017, 6.037, -8.538], [-0.036, 5.975, -8.518], [-8.0, 10.075, -8.476], [-8.028, 6.011, -8.472], [-4.019, 4.012, -7.122], [0.005, 0.041, -7.081], [-0.007, 3.988, -7.091], [-8.01, 8.047, -7.08], [-4.011, 8.01, -7.071], [-10.027, 8.038, -5.665], [-1.997, 8.026, -5.668], [-6.015, 8.026, -5.654], [2.004, 4.018, -5.666], [-2.018, 4.006, -5.673], [-6.022, 10.037, -4.256], [-2.007, 6.022, -4.256], [-6.022, 6.022, -4.256], [-10.037, 10.037, -4.256], [-2.007, 2.007, -4.256], [-8.029, 6.022, -2.844], [0.0, 6.022, -2.844], [-4.015, 6.022, -2.844], [-8.029, 10.037, -2.844], [0.0, 2.007, -2.844], [-8.029, 8.029, -1.422], [-4.015, 4.015, -1.422], [-4.015, 8.029, -1.422], [0.0, 0.0, -1.422], [0.0, 4.015, -1.422], [-10.037, 8.029, 0.0], [-2.007, 8.029, 0.0], [-6.022, 8.029, 0.0], [2.007, 4.015, 0.0], [-2.007, 4.015, 0.0], [-6.022, 10.037, 1.411], [-2.007, 6.022, 1.411], [-6.022, 6.022, 1.411], [-10.037, 10.037, 1.411], [-2.007, 2.007, 1.411], [-8.029, 6.022, 2.822], [0.0, 6.022, 2.822], [-4.015, 6.022, 2.822], [-8.029, 10.037, 2.822], [0.0, 2.007, 2.822], [-8.029, 8.029, 4.245], [-4.015, 4.015, 4.245], [-4.015, 8.029, 4.245], [0.0, 0.0, 4.245], [0.0, 4.015, 4.245], [-10.035, 8.01, 5.677], [-2.014, 8.048, 5.667], [-6.036, 8.014, 5.684], [2.022, 4.009, 5.665], [-2.011, 4.012, 5.65], [-2.017, 6.025, 7.035], [-1.993, 2.014, 7.063], [-9.987, 10.028, 7.076], [-6.066, 6.014, 7.126], [-6.066, 10.014, 7.105], [0.04, 2.055, 8.432], [-0.018, 6.013, 8.445], [-3.999, 6.012, 8.477], [-8.104, 5.984, 8.548], [-8.035, 10.009, 8.593], [-3.96, 3.997, 9.854], [-0.028, 0.078, 9.879], [0.054, 4.036, 9.912], [-4.031, 7.968, 9.968], [-8.137, 7.958, 10.047], [2.026, 4.587, 11.266], [-5.957, 3.986, 11.324], [-6.052, 7.463, 11.342], [-1.959, 3.74, 11.327], [-10.202, 8.262, 11.43], [-5.641, 5.716, 13.13], [-2.949, 5.038, 13.326], [-0.305, 4.318, 13.371], [0.363, 1.579, 13.432], [-8.313, 6.337, 13.458], [-0.909, 7.027, 13.411], [-6.976, 10.958, 13.456], [2.312, 3.54, 13.477], [-6.291, 8.391, 13.535], [-2.312, 2.23, 13.552], [-3.643, 7.674, 13.558], [-8.931, 9.035, 13.65], [-1.44, 5.427, 15.625], [-6.788, 6.779, 15.689], [-0.093, 0.102, 15.677], [-4.131, 6.073, 15.672], [-6.084, 4.13, 15.711], [-0.735, 2.769, 15.746], [-3.457, 3.45, 15.726], [1.221, 4.736, 15.791], [1.902, 2.112, 15.803], [-9.45, 7.442, 15.815], [-4.766, 8.812, 15.796], [-7.388, 9.497, 15.821], [-0.979, 6.98, 18.036], [0.364, 1.635, 18.084], [-6.315, 8.333, 18.078], [-8.315, 6.329, 18.089], [-2.981, 4.976, 18.024], [2.369, 3.652, 18.091], [-5.645, 5.657, 18.031], [-0.318, 4.308, 18.065], [-6.992, 11.016, 18.102], [-3.639, 7.656, 18.067], [-2.316, 2.303, 18.085], [-8.994, 9.009, 18.127], [-4.523, 4.509, 20.364], [0.826, 3.182, 20.399], [-5.86, 9.875, 20.394], [-7.851, 7.854, 20.396], [-2.501, 6.498, 20.357], [-1.164, 1.161, 20.407], [-5.221, 7.18, 20.364], [0.127, 5.839, 20.381], [-10.574, 8.537, 20.411], [-7.185, 5.21, 20.362], [-1.846, 3.871, 20.384], [-8.53, 10.584, 20.413], [-8.321, 6.323, 22.685], [-2.984, 4.968, 22.689], [2.371, 3.652, 22.731], [-5.656, 5.65, 22.672], [-0.314, 4.306, 22.73], [-6.99, 11.015, 22.715], [-0.975, 6.976, 22.676], [0.362, 1.642, 22.742], [-6.319, 8.33, 22.687], [-3.647, 7.649, 22.651], [-2.308, 2.296, 22.709], [-9.0, 9.004, 22.708]]}}], "notes_on_the_results": {"notes": ["in cell 1 the two interfaces together are rich in the semiconductor's anions, as the search could choose among a face's endings and add atoms; a real contact with fewer to draw on could have another barrier", "the search could add or remove atoms at the chemical potentials given, as if from a reservoir, and the interface energy includes what that gained; had the two crystals been their only source, with pure elements left over or the alloy's proportions shifted, the same cells would give 1.46 J/m², or less if those elements reacted in turn", "along (001) this ordered alloy is a stack of pure planes, and the search tried only three of each face's four endings, so which parent compound's layer meets the contact, and a surplus of up to a plane, may come from that limit or from only a slight preference"]}, "run_times": ["structure search with the learned potential PET-MAD (170 atoms): 2,103 s on 16 vCPUs (AMD EPYC).", "r²SCAN relaxation in our DFT code (170 atoms): 279 s on 16 vCPUs (AMD EPYC).", "r²SCAN single point in our DFT code (170 atoms): 484 s on 60 vCPUs (AMD EPYC)."]}